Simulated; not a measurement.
{"formula": "CaRhIn4", "space_group": "Pmma", "property": "plasma frequency and Fermi velocity", "method": {"name": "r²SCAN", "program": "The DFT code and BoltzTraP2 26.3.1", "known_error": "In our tests on 28 metals, its plasma frequencies missed the measured ones by 13% in the median and were mostly too high, most of all in the magnets Fe and FeSn, at 1.7 and 2.6 times the measured."}, "notes": ["BoltzTraP2 interpolated the bands from 882 irreducible k-points. The sums over the Fermi surface are at 300 K, without spin–orbit coupling. The plasma frequency is Drude's, unscreened. All electrons are taken to have one mean free path λ, which isn't calculated. Correlations that make electrons heavier are left out."], "structure": {"cell": {"a": 8.681, "b": 4.263, "c": 7.467}, "sites": [["Ca", "2e", 0.25, 0, 0.3991], ["Rh", "2e", 0.25, 0, 0.8072], ["In", "2a", 0, 0, 0], ["In", "2f", 0.25, 0.5, 0.0654], ["In", "4j", 0.0654, 0.5, 0.6863]], "relaxed_in": "r²SCAN", "starting_structure": "a calculated one from the Materials Project"}, "values": {"plasma_frequency_eV": 3.68, "rms_fermi_velocity_1e5_m_per_s": 7.78, "resistivity_times_mean_free_path_1e-16_ohm_m2": 29.5, "lowest_plasma_frequency_eV": 3.06, "highest_plasma_frequency_eV": 4.48, "resistivity_times_mean_free_path_along_best_axis_1e-16_ohm_m2": 20.1, "resistivity_times_mean_free_path_along_worst_axis_1e-16_ohm_m2": 41.9}, "ground_state": {"method": "r²SCAN", "program": "dft", "energy_above_hull_meV_per_atom": 0, "magnetic_order": "none"}, "notes_on_the_results": {"notes": ["The plasma frequency is 4.48 eV along b, 3.35 along c and 3.06 along a, with a root mean square of 3.68.", "The resistivity times λ is 20.1 × 10⁻¹⁶ Ω m² along b, 35.7 along c and 41.9 along a, with a harmonic mean of 29.5."]}, "run_times": {"this_property": ["r²SCAN single point with band energies, 7 runs (12 atoms, 168 k-points): from 6 s (bands at 60 k-points) to 58 s (bands at 882 k-points) on 16 vCPUs, summing to 3.2 min.", "BoltzTraP2, band interpolation and Boltzmann transport, 4 runs (12 atoms, 6 bands): from 5 s (60 irreducible k-points) to 8 s (882 irreducible k-points) on 4 vCPUs, summing to 24 s.", "Together these used 52 vCPU-minutes."]}}